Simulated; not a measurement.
{"material": "Pm-3m LaPd₃(110) on Pnma Ni₂Ge(001)", "family": "joints between two conductors", "design": {"substrate": "Ni2Ge", "film": "LaPd3", "fit": 1}, "method": "One abrupt interface between two stoichiometric slabs in vacuum, at 0 K, with the film strained to the substrate. Indices are on the axes of each space group's standard setting. Each crystal was relaxed beforehand in r²SCAN+rVV10 in VASP. The learned potential PET-MAD ranked its faces and endings, and with D3 chose the arrangement, and but for magnetic metals and some other magnets set the film's thinning and inner displacements and each slab's far face, which DFT holds as they are. r²SCAN+rVV10 in our DFT code (PAW, 480 eV, dipole correction) relaxed up to 6 Å on each side of the interface, and the same atoms of each slab alone, for up to three pairs of endings. The values are those of the pair with the highest work of separation less the cost of its two cuts, which is the potential's less what the bare slabs gain in DFT.", "check_against_measurements": {"summary": "The works were compared with published values for 30 pairs. The 6 pairs of solid elements, whose values rest on estimated surface energies, were 0.27 J/m² off (root mean square), but the 24 of a metal on a carbide, nitride or boride, mostly measured as liquid drops and then raised by 28% (the median by which the solid metals' calculated surface energies exceed their liquids' measured surface tensions), were 1.3 J/m² too high on average, and their differences hardly beat predicting none (1.15 against 1.26 J/m²). The work functions of 41 faces, nearly all of elements, were 0.31 eV off, and 0.11 eV too low on average. Works between other compounds, and the distance, are unchecked. About a fifth of the library was added after this comparison: most of its magnets, ordered alloys and semimetals, every crystal of over 24 atoms, and those with Pr, Nd or a noble gas.", "properties": {"work of separation": {"bar": "missed, with an error in a change of 1.18 J/m², against a bar of 0.45 and 1.44 for predicting no change", "least_change_taken_as_resolved": "1.45 J/m²"}, "contact potential": {"bar": "missed, with an error in a change of 0.41 eV, against a bar of 0.30 and 0.82 for predicting no change", "least_change_taken_as_resolved": "0.45 eV"}}}, "warnings": ["Nothing tests how far the two crystals would react in time, or whether this interface could be grown. Other faces, endings or oxygen contents can give very different values."], "caution": "Some of these results are doubtful; see the notes after them.", "substrate": {"formula": "Ni2Ge", "space_group": "Pnma", "lattice_lengths_A": [5.055, 3.787, 7.165], "face": "(001)", "cells_in_the_ending": 1, "outer_planes_before_relaxing": "Ni, Ge at 0.4 Å, Ni at 1.1 Å, Ni at 1.7 Å", "on_the_relaxed_bare_face": "each element's outermost atom lies at a depth of 0.0 Å for Ni and 0.1 Å for Ge", "bare_work_function_eV": 4.6}, "film": {"formula": "LaPd3", "space_group": "Pm-3m", "lattice_lengths_A": [4.184, 4.184, 4.184], "face": "(110)", "cells_in_the_ending": 1, "outer_planes_before_relaxing": "Pd₂, LaPd at 1.5 Å, Pd₂ at 3.0 Å", "on_the_relaxed_bare_face": "each element's outermost atom lies at a depth of 0.0 Å for Pd and 1.0 Å for La", "note": "The lattice lengths are the unstrained crystal's, and the bare levels the strained film's.", "bare_work_function_eV": 4.18}, "fit": "3 cells of LaPd₃(110) on 4 of Ni₂Ge(001), with [1-11] along [010], in 76.6 Å² and 144 atoms; the film is strained by +4.5% and −1.3% in the plane and −1.0% along its normal", "values": {"work_of_separation_J_per_m2": 3.11, "shortest_distance_across_A": 2.42, "contact_potential_eV": -0.42}, "standard_errors": {"work_of_separation_J_per_m2": 0.03, "contact_potential_eV": 0.4, "shortest_distance_across_A": 0.03}, "definitions": {"work_of_separation_J_per_m2": "The energy to part the interface into two relaxed slabs, with the film still strained.", "shortest_distance_across_A": "The shortest distance between an atom of the substrate and one of the film.", "contact_potential_eV": "The film's work function less the substrate's, on the bare faces that join.", "standard_errors": "Rough allowances for tied endings, a field in a slab, charge in r²SCAN's bands or a semimetal's gap on the k-mesh. They aren't statistical, and leave out the method's own error."}, "search": ["the learned potential PET-MAD, with D3's dispersion, relaxed 96 placings of 9 pairs of endings, and has a work of separation of 3.31 J/m² for this one", "Ni₂Ge ends, before relaxing and in one cell of its face, in Ni, Ge at 0.4 Å, Ni at 1.1 Å, Ni at 1.7 Å", "LaPd₃ ends, before relaxing and in one cell of its face, in Pd₂, LaPd at 1.5 Å, Pd₂ at 3.0 Å"], "other_endings": ["in the same DFT with Ni₂Ge ending in Ni, Ni at 0.6 Å, Ge at 1.3 Å, Ni at 1.7 Å, which ranks 0.01 J/m² behind: contact potential −0.61 eV and work of separation 3.18 J/m², with a bare work function of 4.79 eV for Ni₂Ge and Pd–Ni nearest across (its joined cell's furthest atom, of Pd, moved 1.29 Å; less sure, for a rearranged joined cell)", "in the same DFT with Ni₂Ge ending in Ni, Ni at 0.6 Å, Ge at 1.3 Å, Ni at 1.7 Å and LaPd₃ ending in Pd, LaPd at 1.5 Å, Pd₂ at 3.0 Å (the cut goes through a plane of Pd₂, and leaves it partly filled, with Pd), which ranks 0.02 J/m² behind: contact potential −1.22 eV and work of separation 3.16 J/m², with a bare work function of 4.79 eV for Ni₂Ge, a bare work function of 3.56 eV for LaPd₃ and Pd–Ge nearest across (its joined cell's furthest atom, of Pd, moved 2.41 Å; less sure, for a rearranged joined cell and a rearranged bare slab)", "another pair of endings ties with the first, in this ranking or in the potential's alone, so its values could have come first"], "bonding": "shortest distance across 2.42 Å (Pd–Ge, the film's atom first); contacts within 1.17 times their covalent radii and 0.7 Å of both atoms' shortest: Pd–Ge 14.4 per nm² at 2.42–2.97 Å, Pd–Ni 28.7 per nm² at 2.46–3.01 Å, La–Ni 3.9 per nm² at 2.95–3.09 Å", "structure": {"cell_A": [[7.573, 0.0, 0.0], [0.0, 10.111, 0.0], [0.0, 0.0, 38.4]], "symbols": "Ni Ge Ni Ni Ge Ni Ni Ge Ni Ni Ge Ni Ni Ge Ni Ni Ge Ni Ni Ge Ni Ni Ge Ni Ni Ge Ni Ni Ge Ni Ni Ge Ni Ni Ge Ni Ni Ge Ni Ni Ge Ni Ni Ge Ni Ni Ge Ni Ni Ge Ni Ni Ge Ni Ni Ge Ni Ni Ge Ni Ni Ge Ni Ni Ge Ni Ni Ge Ni Ni Ge Ni Ni Ge Ni Ni Ge Ni Ni Ge Ni Ni Ge Ni Ni Ge Ni Ni Ge Ni Ni Ge Ni Ni Ge Ni La Pd Pd Pd La Pd Pd Pd La Pd Pd Pd La Pd Pd Pd La Pd Pd Pd La Pd Pd Pd La Pd Pd Pd La Pd Pd Pd La Pd Pd Pd La Pd Pd Pd La Pd Pd Pd La Pd Pd Pd", "substrate_atoms": 96, "positions_from_the_learned_potential_A": [[0.95, 1.65, 6.86], [0.95, 4.09, 6.96], [2.84, 0.26, 7.84], [2.84, 2.82, 8.15], [0.95, 1.54, 9.08], [0.95, 4.2, 9.37], [2.84, 0.87, 10.28], [2.84, 3.58, 10.6], [0.95, 2.32, 11.37], [0.95, 4.83, 11.91], [2.84, 1.06, 12.6], [2.84, 3.4, 12.98], [0.95, 1.66, 13.84], [0.95, 3.99, 14.22], [2.84, 0.22, 14.89], [2.85, 2.75, 15.44], [0.94, 1.41, 16.18], [0.98, 4.26, 16.54], [2.89, 0.95, 17.32], [2.85, 3.58, 17.77], [0.89, 2.38, 18.41], [0.81, 5.06, 18.96], [2.9, 1.3, 19.62], [2.4, 3.55, 20.11], [0.95, 6.7, 6.86], [0.95, 9.15, 6.96], [2.84, 5.32, 7.84], [2.84, 7.88, 8.15], [0.95, 6.6, 9.08], [0.95, 9.25, 9.37], [2.84, 5.92, 10.28], [2.84, 8.64, 10.6], [0.95, 7.37, 11.37], [0.95, 9.89, 11.91], [2.84, 6.12, 12.6], [2.84, 8.45, 12.98], [0.95, 6.71, 13.84], [0.95, 9.05, 14.22], [2.84, 5.31, 14.95], [2.82, 7.82, 15.47], [0.9, 6.58, 16.25], [0.82, 9.15, 16.55], [2.79, 5.93, 17.49], [2.86, 8.71, 17.73], [0.97, 7.47, 18.53], [1.16, 10.06, 18.8], [2.73, 6.04, 19.94], [2.68, 8.37, 20.02], [4.74, 1.65, 6.86], [4.74, 4.09, 6.96], [6.63, 0.26, 7.84], [6.63, 2.82, 8.15], [4.73, 1.54, 9.08], [4.73, 4.2, 9.37], [6.63, 0.87, 10.28], [6.63, 3.58, 10.6], [4.73, 2.32, 11.37], [4.73, 4.83, 11.91], [6.63, 1.06, 12.6], [6.63, 3.4, 12.98], [4.73, 1.66, 13.84], [4.73, 3.99, 14.22], [6.63, 0.22, 14.9], [6.65, 2.78, 15.5], [4.8, 1.39, 16.11], [4.71, 4.28, 16.52], [6.66, 0.71, 17.4], [6.62, 3.79, 17.75], [4.87, 2.29, 18.24], [4.62, 4.72, 19.03], [6.65, 1.2, 19.68], [6.93, 3.51, 20.08], [4.74, 6.7, 6.86], [4.74, 9.15, 6.96], [6.63, 5.32, 7.84], [6.63, 7.88, 8.15], [4.73, 6.6, 9.08], [4.73, 9.25, 9.37], [6.63, 5.92, 10.28], [6.63, 8.64, 10.6], [4.73, 7.37, 11.37], [4.73, 9.89, 11.91], [6.63, 6.12, 12.6], [6.63, 8.45, 12.98], [4.73, 6.71, 13.84], [4.73, 9.05, 14.22], [6.63, 5.31, 14.98], [6.59, 7.79, 15.42], [4.7, 6.6, 16.24], [4.83, 9.17, 16.6], [6.55, 6.17, 17.61], [6.55, 8.6, 18.2], [4.56, 7.28, 18.65], [4.7, 9.89, 19.12], [6.3, 5.85, 20.15], [7.34, 9.22, 20.41], [5.82, 5.88, 31.54], [0.77, 4.19, 31.34], [0.72, 6.76, 30.15], [3.34, 5.0, 30.15], [0.77, 4.19, 28.58], [5.82, 5.88, 28.68], [3.3, 5.03, 27.16], [0.77, 6.73, 27.16], [5.83, 5.85, 25.69], [0.72, 4.18, 25.63], [0.82, 6.73, 24.27], [3.2, 5.02, 24.33], [0.78, 4.25, 22.56], [6.12, 6.06, 22.8], [4.04, 4.85, 21.68], [0.67, 6.98, 21.19], [0.77, 9.25, 31.54], [3.29, 7.56, 31.34], [3.25, 0.02, 30.15], [5.87, 8.37, 30.15], [3.29, 7.56, 28.58], [0.77, 9.25, 28.68], [5.83, 8.4, 27.16], [3.3, 10.1, 27.16], [0.77, 9.27, 25.69], [3.32, 7.55, 25.74], [3.35, 10.06, 24.36], [5.83, 8.43, 24.28], [3.27, 7.49, 22.88], [0.87, 9.26, 22.78], [5.28, 8.04, 21.04], [3.3, 0.04, 21.64], [3.3, 2.51, 31.54], [5.82, 0.82, 31.34], [5.77, 3.39, 30.15], [0.82, 1.63, 30.15], [5.82, 0.82, 28.58], [3.29, 2.51, 28.68], [0.78, 1.66, 27.16], [5.82, 3.36, 27.16], [3.28, 2.51, 25.71], [5.83, 0.87, 25.68], [5.75, 3.39, 24.1], [0.67, 1.71, 24.21], [5.89, 0.7, 22.75], [3.09, 2.49, 22.9], [0.98, 1.52, 21.26], [4.76, 2.44, 20.81]], "relaxed_positions_A": [[0.95, 1.65, 6.86], [0.95, 4.09, 6.96], [2.84, 0.26, 7.84], [2.84, 2.82, 8.15], [0.95, 1.54, 9.08], [0.95, 4.2, 9.37], [2.84, 0.87, 10.28], [2.84, 3.58, 10.6], [0.95, 2.32, 11.37], [0.95, 4.83, 11.91], [2.84, 1.06, 12.6], [2.84, 3.4, 12.98], [0.95, 1.66, 13.84], [0.95, 3.99, 14.22], [2.84, 0.22, 14.87], [2.84, 2.75, 15.48], [0.94, 1.4, 16.18], [0.97, 4.25, 16.55], [2.9, 0.9, 17.32], [2.84, 3.59, 17.78], [0.91, 2.34, 18.39], [0.83, 5.02, 18.99], [2.87, 1.25, 19.63], [2.41, 3.52, 20.12], [0.95, 6.7, 6.86], [0.95, 9.15, 6.96], [2.84, 5.32, 7.84], [2.84, 7.88, 8.15], [0.95, 6.6, 9.08], [0.95, 9.25, 9.37], [2.84, 5.92, 10.28], [2.84, 8.64, 10.6], [0.95, 7.37, 11.37], [0.95, 9.89, 11.91], [2.84, 6.12, 12.6], [2.84, 8.45, 12.98], [0.95, 6.71, 13.84], [0.95, 9.05, 14.22], [2.84, 5.3, 14.91], [2.82, 7.82, 15.49], [0.9, 6.57, 16.25], [0.84, 9.16, 16.55], [2.81, 5.93, 17.47], [2.85, 8.68, 17.74], [0.96, 7.43, 18.53], [1.12, 10.02, 18.82], [2.74, 6.03, 19.95], [2.69, 8.36, 20.01], [4.74, 1.65, 6.86], [4.74, 4.09, 6.96], [6.63, 0.26, 7.84], [6.63, 2.82, 8.15], [4.73, 1.54, 9.08], [4.73, 4.2, 9.37], [6.63, 0.87, 10.28], [6.63, 3.58, 10.6], [4.73, 2.32, 11.37], [4.73, 4.83, 11.91], [6.63, 1.06, 12.6], [6.63, 3.4, 12.98], [4.73, 1.66, 13.84], [4.73, 3.99, 14.22], [6.63, 0.23, 14.87], [6.65, 2.77, 15.53], [4.79, 1.39, 16.11], [4.73, 4.27, 16.53], [6.64, 0.71, 17.4], [6.63, 3.76, 17.78], [4.85, 2.29, 18.24], [4.62, 4.72, 19.04], [6.66, 1.18, 19.7], [6.95, 3.48, 20.11], [4.74, 6.7, 6.86], [4.74, 9.15, 6.96], [6.63, 5.32, 7.84], [6.63, 7.88, 8.15], [4.73, 6.6, 9.08], [4.73, 9.25, 9.37], [6.63, 5.92, 10.28], [6.63, 8.64, 10.6], [4.73, 7.37, 11.37], [4.73, 9.89, 11.91], [6.63, 6.12, 12.6], [6.63, 8.45, 12.98], [4.73, 6.71, 13.84], [4.73, 9.05, 14.22], [6.63, 5.3, 14.94], [6.6, 7.8, 15.46], [4.71, 6.58, 16.23], [4.81, 9.18, 16.6], [6.56, 6.12, 17.59], [6.57, 8.58, 18.16], [4.58, 7.28, 18.63], [4.73, 9.89, 19.12], [6.34, 5.83, 20.14], [7.28, 9.19, 20.42], [5.81, 5.86, 31.58], [0.76, 4.18, 31.38], [0.71, 6.75, 30.19], [3.33, 4.98, 30.19], [0.76, 4.18, 28.62], [5.81, 5.86, 28.72], [3.29, 5.01, 27.2], [0.76, 6.71, 27.19], [5.83, 5.82, 25.74], [0.72, 4.16, 25.66], [0.79, 6.71, 24.28], [3.22, 5.0, 24.35], [0.78, 4.23, 22.59], [6.08, 6.03, 22.8], [4.01, 4.8, 21.68], [0.68, 6.98, 21.2], [0.76, 9.24, 31.58], [3.28, 7.55, 31.38], [3.24, 0.01, 30.19], [5.86, 8.35, 30.19], [3.28, 7.55, 28.62], [0.76, 9.23, 28.72], [5.81, 8.38, 27.2], [3.29, 10.08, 27.19], [0.77, 9.26, 25.72], [3.3, 7.53, 25.77], [3.34, 10.03, 24.39], [5.84, 8.38, 24.31], [3.27, 7.46, 22.91], [0.87, 9.24, 22.78], [5.22, 7.99, 21.02], [3.3, 0.01, 21.66], [3.29, 2.49, 31.58], [5.81, 0.81, 31.38], [5.76, 3.38, 30.19], [0.81, 1.61, 30.19], [5.8, 0.8, 28.62], [3.28, 2.49, 28.72], [0.77, 1.64, 27.2], [5.81, 3.34, 27.19], [3.27, 2.49, 25.75], [5.84, 0.85, 25.71], [5.73, 3.39, 24.13], [0.68, 1.7, 24.23], [5.87, 0.69, 22.78], [3.1, 2.46, 22.92], [0.97, 1.52, 21.29], [4.76, 2.41, 20.79]], "largest_force_eV_per_A": 0.019}, "notes_on_the_results": {"warnings": ["The joined cell has rearranged, moving an atom of Pd in LaPd₃ by 1.5 Å, and another search could end elsewhere."]}, "run_times": ["structure search with the learned potential PET-MAD and D3 (144 atoms): 499 s on 16 vCPUs (AMD EPYC).", "r²SCAN+rVV10 relaxation of a slab in our DFT code, 7 runs (48 to 144 atoms): 40 to 490 s each on 16 vCPUs (AMD EPYC, Intel Xeon).", "r²SCAN+rVV10 single point of a slab in our DFT code, 7 runs (48 to 144 atoms): 42 to 722 s each on 16 vCPUs (Intel Xeon)."]}